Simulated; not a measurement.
{"formula": "La5Ge2Sb2", "space_group": "Cmce", "property": "magnetic ordering temperature, exchange couplings and magnons", "method": {"name": "r²SCAN linear response, with a classical Monte Carlo", "program": "The DFT code and UppASD 6.0.2"}, "notes": ["The spins are turned slightly, with all the electrons free to relax, and the energy is mapped on E = −Σ J e·e over pairs of unit vectors, so a positive J favours parallel spins.", "The Curie–Weiss temperature is much rougher than an ordering temperature, and can have the wrong sign where couplings compete.", "A coupling's neighbours are the number of such pairs that an atom of its first site has, on average.", "An element's sites are numbered as they come in the structure.", "The values leave out spin–orbit coupling."], "caution": "Some of these results are doubtful; see the notes after them.", "structure": {"cell": {"a": 15.973, "b": 8.349, "c": 8.399}, "sites": [["La", "4a", 0, 0, 0], ["La", "16g", 0.1301, 0.1684, 0.3342], ["Ge", "8f", 0, 0.1361, 0.6356], ["Sb", "8d", 0.2044, 0, 0]], "relaxed_in": "r²SCAN+rVV10", "starting_structure": "a calculated one from the Alexandria database"}, "values": {"curie_temperature_K": 50, "mean_field_temperature_K": 59, "curie_weiss_temperature_K": 59, "model_keeps_the_order": true, "magnon_bandwidth_meV": 56, "mean_spins_with_what_they_induce_μB": {"La1": 0.71}, "chief_couplings": [{"pair": "La1–La1", "distance_Å": 5.92, "neighbours": 4, "J_meV": 1.49}, {"pair": "La1–La1", "distance_Å": 8.35, "neighbours": 2, "J_meV": 0.14}, {"pair": "La1–La1", "distance_Å": 8.4, "neighbours": 2, "J_meV": 0.35}, {"pair": "La1–La1", "distance_Å": 9.02, "neighbours": 8, "J_meV": 0.68}, {"pair": "La1–La1", "distance_Å": 11.84, "neighbours": 2, "J_meV": 0.24}, {"pair": "La1–La1", "distance_Å": 11.84, "neighbours": 2, "J_meV": 0.15}, {"pair": "La1–La1", "distance_Å": 12.29, "neighbours": 8, "J_meV": 0.08}, {"pair": "La1–La1", "distance_Å": 12.32, "neighbours": 4, "J_meV": 0.17}, {"pair": "La1–La1", "distance_Å": 12.32, "neighbours": 4, "J_meV": 0.08}]}, "ground_state": {"method": "r²SCAN+rVV10", "program": "dft", "energy_above_hull_meV_per_atom": 27, "magnetic_order": "ferromagnetic"}, "notes_on_the_results": {"notes": ["No d or f shell in it has a moment of over 0.25 μB, so the model takes the atoms with the largest moments for its spins. Such moments needn't act as rigid spins, so its temperatures may be far off.", "In this calculation it is a metal. The moment on La2 (0.12 μB) counts as induced, and not as a spin. Induced moments are by Hirshfeld's partitioning.", "All of one atom's couplings add up to: La1 +15.2 meV. The model fades them out between 12 and 24 Å, and each sum is of the faded ones, though the chief couplings are given whole.", "In the model this order is stable against every small turn, so no spiral, canting or other order lies lower.", "Moments this small change their size as they turn, which the model leaves out, so the temperatures may be wrong by a factor of two or more.", "The magnons are from linear spin-wave theory without anisotropy, and the stiffness D of ħω = Dq² is 550 meV Å², the geometric mean of three principal values that run from 470 to 620. That is an exchange stiffness A of 0.56 pJ/m. But the long waves depend too much on distant couplings for that to be given as a value. The higher magnons would be broadened by the electrons' spin flips. The model holds these small moments at a fixed size, so its magnons may be far off.", "The response is on a k-mesh of 216 points, with a smearing of 0.1 eV.", "A metal's distant couplings converge slowly. In our test on 142 metals of up to 16 atoms, by the force theorem, a k-mesh 1.5 times as fine, with the couplings faded out by 36 Å, changed the mean-field temperature by a median 1%. It changed those stiffnesses and magnon speeds that we would give as values by a median 3%, and one in ten by over 14%, and it reversed the order's stability against small turns in 9 of the metals.", "The remaining notes are on the crystal's structure and ground state.", "DFT often gives a metal weak moments that the real one lacks, so this one's may not be real."]}, "run_times": {"this_property": ["r²SCAN single point (18 atoms, 36 k-points, spin-polarised, light settings): 32 s on 4 vCPUs (AMD EPYC).", "r²SCAN single point with exchange couplings (18 atoms, 216 k-points, spin-polarised): 7.2 min on 16 vCPUs (Intel Xeon).", "UppASD, classical Heisenberg Monte Carlo temperature scan with the model's ground state and spin waves (2 spins and 210 couplings per cell, supercells of some thousands of spins): 1.7 min on 2 vCPUs (AMD EPYC).", "Together these used 2.0 vCPU-hours."]}}